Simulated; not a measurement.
{"formula": "Ca5(PO4)3F", "space_group": "P6_3/m", "property": "the elastic constants, and the bulk, shear and Young's moduli", "method": {"name": "small strains, starting from the crystal as relaxed in r²SCAN+D3", "program": "our DFT code", "run_in": "r²SCAN+D3", "as_run": ["Our DFT code strained the relaxed crystal, in r²SCAN+D3."], "in_general": "The cell is strained slightly along each independent direction, its atoms are relaxed, and the elastic constants are read from the stresses, in the ground state's own method and magnetic order. The moduli are Hill's means for a dense polycrystal at 0 K. They say how a perfect crystal gives at first, and nothing of when it yields or breaks. Our DFT code, VASP or ABINIT gives the forces and stresses, and our own scripts fit the constants to them. Outside our DFT code they also relax the atoms, and they correct VASP's stress for its cutoff."}, "notes": ["Our DFT code strained the relaxed crystal, in r²SCAN+D3."], "values": {"bulk_modulus_in_GPa": 99, "shear_modulus_in_GPa": 45, "Young's_modulus_in_GPa": 118}, "structure": {"cell": {"a": 9.316, "c": 6.848}, "sites": [["Ca", "4f", "1/3", "2/3", 0.0007], ["Ca", "6h", 0.0067, 0.2482, 0.25], ["P", "6h", 0.3985, 0.3683, 0.25], ["O", "6h", 0.1584, 0.6738, 0.25], ["O", "6h", 0.5325, 0.1224, 0.25], ["O", "12i", 0.0862, 0.3414, 0.5692], ["F", "2a", 0, 0, 0.25]], "relaxed_in": "r²SCAN+D3", "starting_structure": "a measured one from the Crystallography Open Database"}, "notes_on_the_results": {"notes": ["Elastic constants in GPa (atoms relaxed under strains of about 1%, x along a and y in the plane of a and b): C₁₁ = 159, C₁₂ = 53.6, C₁₃ = 68.0, C₃₃ = 203, C₄₄ = 34.8.", "A polycrystal, by Hill's mean: bulk modulus 98.9 GPa, shear modulus 45.4 GPa, Young's modulus 118 GPa, Poisson's ratio 0.30."]}, "run_times": {"this_calculation": ["Our DFT code, r²SCAN+D3 relaxation in a fixed cell for the elastic constants, 5 runs (42 atoms, 80 k-points): from 18 s (5 steps) to 6.6 min (7 steps) on 16 vCPUs, summing to 9.9 min."]}}